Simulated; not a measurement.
{"formula": "Fr4CdBi2", "space_group": "R-3m", "property": "effective masses", "method": {"name": "r²SCAN+rVV10 without spin–orbit coupling or phonons, as the bare bands' conductivity masses, averaged over each edge's carriers at 300 K", "program": "The DFT code and BoltzTraP2 26.3.1"}, "notes": ["A carrier's mass is the harmonic mean over directions.", "The distance to the next band is the least at one k-point, among the states within 0.1 eV of the edge.", "Spin–orbit coupling on its heavy atoms can change the masses markedly.", "Coordinates of k are in the reciprocal axes of the conventional cell.", "The remaining notes are on the crystal's structure and ground state.", "Nearly all the compounds of Fr from which the hull is built are copies of like elements' compounds, so a missing competing phase is likelier than usual.", "The ground state's two gaps alone don't show whether spin–orbit coupling has inverted the bands.", "Without spin–orbit coupling, the gap in r²SCAN+rVV10 of a compound of Pb, Bi or Po can be far wider than the real one, as it is in PbTe and Bi₂Te₃.", "With spin–orbit coupling a gap in r²SCAN+rVV10 is usually too narrow, unless the bands are inverted, so it needn't be nearer the real one than the gap without."], "caution": "Some of these results are doubtful; see the notes after them.", "values": {"electron_mass_mₑ": 0.2, "electron_masses_by_direction_mₑ": {"in the ab plane": 0.19, "along c": 0.22}, "electron_density_of_states_mass_mₑ": 0.19, "effective_density_of_conduction_states_at_300_K_per_cm3": 2.2e+18, "conduction_bottom_at": "Γ", "distance_to_the_next_conduction_band_eV": 1.41, "hole_mass_mₑ": 1.1, "hole_masses_by_direction_mₑ": {"in the ab plane": 1.0, "along c": 1.3}, "hole_density_of_states_mass_mₑ": 2.3, "effective_density_of_valence_states_at_300_K_per_cm3": 8.8e+19, "valence_top_at": "zone-boundary point k = (0.5, 0, 0.5)", "distance_to_the_next_valence_band_eV": 0.28}, "structure": {"cell": {"a": 6.665, "c": 31.821}, "sites": [["Fr", "6c", 0, 0, 0.2082], ["Fr", "6c", 0, 0, 0.3747], ["Cd", "3a", 0, 0, 0], ["Bi", "6c", 0, 0, 0.0858]], "relaxed_in": "r²SCAN+rVV10", "starting_structure": "a guess, made by putting other elements into another crystal's structure, with its cell estimated from like compounds, by learned potentials and a fit to DFT's volumes"}, "ground_state": {"method": "r²SCAN+rVV10", "program": "dft", "energy_above_hull_meV_per_atom": 0, "magnetic_order": "none"}, "notes_on_the_results": {"notes": ["Spin–orbit coupling may invert these bands, which would make these masses false.", "With spin–orbit coupling the valence top is at Γ, so the holes' masses may differ from these."], "on_the_method": {"known_error": "Spin–orbit coupling takes much of this crystal's gap, so these masses can be far off, which our tests don't cover."}}, "run_times": {"this_property": ["r²SCAN+rVV10 single point with band energies, 2 runs (7 atoms, 64 k-points): 45 s (bands at 38 k-points) and 56 s (bands at 28 k-points) on 4 vCPUs (Intel Xeon).", "r²SCAN+rVV10 single point with band energies, 4 runs (7 atoms, 64 k-points): from 27 s (bands at 146 k-points) to 94 s (bands at 320 k-points) on 16 vCPUs (Intel Xeon), summing to 3.3 min.", "BoltzTraP2, band interpolation and Boltzmann transport (7 atoms, 4 bands, 349 irreducible k-points): 9 s on 4 vCPUs (AMD EPYC).", "Together these used 60 vCPU-minutes."]}}